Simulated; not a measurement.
{"material": "amorphous SiO₂/largely crystalline HfO₂ with an oxide layer of 50% Ga and 50% Ti", "family": "dipole layers between amorphous silica and largely crystalline hafnia", "design": {"dopant": "Ga", "codopant": "Ti", "share": 50}, "added_cations_1e14_per_cm2": {"Ga": 3.63, "Ti": 3.63}, "method": "Learned potentials made this structure. NEP89 quenched the two films, and PET-MAD relaxed them, and then, with every mass set to 25 u, melted the middle of the stack at 5000 K, held it at 3200 K for 4.5 ps, cooled it to 1400 K in 9 ps and then to 100 K, and relaxed it. r²SCAN at 500 eV (PAW, Γ point, dipole correction) then relaxed it for up to 12 steps, towards 0.12 eV/Å. Atoms tagged 0 stayed where the potentials put them, and those tagged 2 moved as one body. The undoped stacks' and crystalline oxides' values were calculated beforehand in the DFT code, with the same PAW files. A threshold shift is the vacuum step of a blank, which is the same stack with a layer of HfO₂, less this stack's.", "check_against_measurements": "This method missed its check: for six elements, differences between mean shifts were 0.32 V off, where 0.25 was allowed and predicting no change gives 0.44. That supports a large change's direction, and not its size. The other quantities are unchecked. No measured shift was compared for Ga. Measured with Ti alone, in other stacks: about +0.25 V for 1 nm of its oxide (Maeng et al., Applied Physics Letters 96, 082905, 2010).", "limits": "There is no silicon channel, gate metal or fixed charge, and the layer was put at the interface by hand. The potentials have no explicit long-range electrostatics. PET-MAD's energies favour large dipoles more than r²SCAN's do, so it probably exaggerates differences between layers. The slab's free faces can set its gap. The melt's height is fixed by an assumed volume for each oxide, which the added thickness mostly repeats.", "note": "This is one small glass. Its step scatters from glass to glass by 0.6 to 1.2 V, depending on the layer, so only the mean of many is a prediction. A state's shares are as the DFT code divides it among the atoms, and another division would give other shares.", "zero_of_the_shifts": "The blank only adds HfO₂ to HfO₂, which should shift nothing, yet its vacuum step lies 0.26 ± 0.05 V from that of the stack with no layer, for an unknown cause. So the zero of these shifts is unsure by about that much, and those from the blank were mostly more negative than the measured ones.", "threshold_shift_of_all_cells_V": {"mean": 0.102, "standard_error": 0.063, "cells": 127, "mean_from_the_stack_with_no_layer": 0.364}, "r2SCAN": {"vacuum_step_hafnia_less_silica_eV": -1.589, "slab_gap_eV": 3.529, "highest_filled_state_shares": {"O": 0.95, "Si": 0.01, "Hf": 0.01, "Ti": 0.0, "Ga": 0.04}, "lowest_empty_state_shares": {"O": 0.2, "Si": 0.01, "Hf": 0.02, "Ti": 0.76, "Ga": 0.01}, "threshold_shift_V": -0.797, "largest_force_left_eV_per_angstrom": 0.08, "dopants": {"Ga": {"effective_coordination_number": 3.79, "oxygen_bond_angstrom": 1.84, "share_of_its_oxygens_on_Si": 0.31, "share_of_its_oxygens_on_Hf": 0.69}, "Ti": {"effective_coordination_number": 4.05, "oxygen_bond_angstrom": 1.832, "share_of_its_oxygens_on_Si": 0.33, "share_of_its_oxygens_on_Hf": 0.53}}, "Si_O_Si_bridges": 42, "oxygens_on_one_Si": 12, "O_O_bonds": 0}, "structure_from_the_learned_potentials": {"cell_angstrom": [10.5, 10.5, 29.0], "elements": "O Si Si Si O O O Si O O O Si Si O Si O Si Si Si O Si O O Si O O O Si Si O O O O O Si O O Si O O Si O O O O Si O O Si O O O O Si O Si O O O Si Si O O Si O O O O O O O O Hf O O Hf O O O O Hf O O Hf Hf O Hf O O O Hf O Hf O O O O O Hf O Hf O O O Hf O O Hf O O Hf Hf O O Hf O O O O Hf Hf O O O O Hf O Hf O O Hf O O O Hf O O O Hf O Hf O O Hf O O O O Ti Ti O O O O O Ti O Ga O O Ga Ga O Ga O Ti", "tags": "1110001111100100011011100101100111000101100000110010101100000111001000012121221112122112221111122121211122121111212222112211112222121122222211211111111111111111111111", "positions_angstrom": [[3.818, 4.102, 10.08], [3.494, 4.957, 11.466], [6.518, 7.266, 9.421], [1.159, 3.825, 6.204], [6.919, 7.622, 6.219], [6.469, 1.469, 6.441], [10.278, 4.172, 10.159], [9.289, 3.56, 11.295], [1.276, 3.784, 14.58], [9.791, 0.551, 10.444], [5.128, 8.304, 13.149], [8.874, 3.632, 6.529], [10.361, 4.846, 8.704], [0.57, 8.584, 13.587], [3.841, 4.795, 6.008], [1.033, 4.197, 7.79], [7.846, 0.888, 7.118], [8.243, 0.97, 10.215], [3.314, 9.836, 10.421], [4.77, 3.497, 5.608], [8.192, 6.215, 11.784], [3.738, 4.064, 12.788], [5.001, 10.465, 18.004], [8.081, 8.376, 7.103], [1.217, 0.791, 8.44], [8.305, 4.62, 11.968], [1.856, 8.238, 7.621], [5.102, 9.525, 14.239], [0.544, 10.441, 9.642], [8.982, 2.022, 6.823], [10.392, 9.069, 9.073], [2.468, 6.988, 14.604], [3.298, 8.396, 11.203], [7.447, 6.727, 13.119], [2.26, 1.358, 7.338], [3.602, 4.779, 7.607], [3.718, 9.927, 8.831], [10.284, 3.834, 14.04], [2.317, 4.683, 5.415], [8.293, 2.53, 10.576], [5.761, 0.773, 11.858], [7.567, 8.204, 8.663], [1.594, 2.268, 6.189], [10.159, 4.002, 5.578], [4.715, 6.122, 5.686], [6.066, 3.047, 6.492], [2.03, 5.662, 11.692], [7.153, 0.272, 11.2], [0.318, 7.854, 8.097], [0.245, 6.421, 8.87], [1.78, 10.288, 10.673], [8.157, 9.908, 6.562], [5.599, 2.351, 11.97], [4.162, 3.597, 8.549], [10.208, 3.112, 12.568], [4.716, 7.734, 11.68], [7.372, 3.883, 5.967], [3.384, 2.216, 8.15], [7.768, 0.681, 8.704], [3.17, 9.232, 7.455], [5.41, 7.195, 6.696], [4.607, 6.143, 11.581], [7.392, 6.298, 10.364], [7.393, 10.465, 15.997], [5.585, 6.609, 8.211], [2.811, 0.039, 6.561], [4.435, 0.227, 11.129], [9.612, 7.793, 6.976], [8.996, 4.578, 7.852], [4.389, 8.449, 6.764], [5.712, 3.369, 8.064], [4.94, 6.936, 17.21], [4.32, 10.438, 23.156], [3.186, 4.809, 16.221], [5.793, 10.439, 21.771], [3.466, 10.465, 19.487], [3.028, 8.695, 23.528], [8.313, 6.937, 21.577], [7.53, 10.029, 17.609], [7.15, 8.806, 19.878], [0.815, 1.637, 18.203], [8.316, 3.438, 21.578], [9.722, 1.674, 19.69], [4.32, 3.438, 23.159], [6.904, 5.191, 22.063], [6.828, 1.496, 16.214], [0.757, 6.648, 12.866], [5.788, 6.939, 21.769], [0.221, 1.688, 23.579], [0.221, 8.689, 23.582], [5.972, 1.748, 18.213], [9.738, 8.708, 19.714], [8.709, 3.426, 19.489], [7.212, 1.614, 19.792], [10.312, 6.826, 18.164], [3.067, 10.439, 21.57], [5.468, 8.687, 23.584], [1.948, 8.594, 19.924], [9.572, 3.438, 23.159], [7.3, 6.994, 18.09], [1.654, 5.193, 22.057], [1.991, 1.714, 19.953], [8.7, 10.449, 15.094], [2.33, 7.188, 17.683], [1.658, 1.69, 22.056], [0.536, 6.941, 21.766], [4.52, 5.351, 19.405], [6.908, 1.688, 22.064], [4.512, 8.546, 19.519], [9.637, 5.189, 20.001], [6.0, 8.617, 18.132], [8.694, 6.97, 19.522], [5.792, 3.439, 21.772], [7.146, 5.078, 19.838], [1.657, 8.691, 22.055], [0.541, 10.44, 21.765], [0.219, 5.19, 23.582], [5.466, 5.19, 23.585], [2.125, 10.396, 18.093], [3.461, 3.462, 19.403], [9.57, 6.939, 23.159], [8.318, 10.432, 21.578], [1.983, 5.18, 19.803], [10.089, 10.441, 17.967], [4.519, 1.745, 19.711], [8.668, 10.413, 19.438], [3.065, 3.441, 21.575], [9.575, 10.436, 23.158], [8.279, 5.191, 23.532], [8.281, 1.691, 23.534], [0.758, 8.757, 18.184], [3.025, 5.194, 23.528], [2.407, 3.022, 17.812], [7.504, 3.424, 17.79], [6.906, 8.689, 22.062], [3.061, 6.948, 21.573], [0.54, 3.441, 21.766], [3.029, 1.691, 23.527], [4.317, 6.94, 23.157], [5.469, 1.688, 23.585], [3.293, 6.952, 19.472], [3.622, 9.668, 14.835], [8.279, 8.688, 23.535], [6.163, 5.229, 18.062], [5.018, 3.46, 17.899], [0.837, 9.002, 16.112], [9.113, 3.256, 15.007], [8.761, 7.702, 15.635], [7.495, 3.367, 15.741], [4.816, 2.87, 13.579], [1.122, 1.678, 16.189], [3.722, 2.19, 14.876], [6.168, 9.421, 15.522], [9.7, 6.86, 11.694], [9.998, 5.49, 14.0], [3.299, 6.482, 16.224], [5.71, 8.194, 10.48], [0.492, 5.197, 18.701], [10.338, 3.579, 18.135], [6.275, 3.472, 14.439], [9.814, 9.004, 15.035], [8.117, 6.321, 14.763], [5.641, 0.346, 13.448], [2.058, 8.807, 14.764], [7.274, 5.218, 16.021], [2.334, 2.918, 15.826]]}, "structure_after_r2SCAN": {"cell_angstrom": [10.5, 10.5, 29.0], "elements": "O Si Si Si O O O Si O O O Si Si O Si O Si Si Si O Si O O Si O O O Si Si O O O O O Si O O Si O O Si O O O O Si O O Si O O O O Si O Si O O O Si Si O O Si O O O O O O O O Hf O O Hf O O O O Hf O O Hf Hf O Hf O O O Hf O Hf O O O O O Hf O Hf O O O Hf O O Hf O O Hf Hf O O Hf O O O O Hf Hf O O O O Hf O Hf O O Hf O O O Hf O O O Hf O Hf O O Hf O O O O Ti Ti O O O O O Ti O Ga O O Ga Ga O Ga O Ti", "tags": "1110001111100100011011100101100111000101100000110010101100000111001000012121221112122112221111122121211122121111212222112211112222121122222211211111111111111111111111", "positions_angstrom": [[3.837, 3.997, 10.079], [3.528, 4.876, 11.418], [6.547, 7.229, 9.402], [1.159, 3.825, 6.204], [6.919, 7.622, 6.219], [6.469, 1.469, 6.441], [10.269, 4.136, 10.13], [9.283, 3.492, 11.239], [1.408, 3.628, 14.398], [9.823, 0.56, 10.44], [5.138, 8.108, 13.072], [8.874, 3.632, 6.529], [10.361, 4.846, 8.704], [0.717, 8.464, 13.351], [3.841, 4.795, 6.008], [1.033, 4.197, 7.79], [7.846, 0.888, 7.118], [8.267, 0.925, 10.202], [3.314, 9.765, 10.408], [4.77, 3.497, 5.608], [8.218, 6.134, 11.737], [3.803, 4.034, 12.759], [5.198, 10.189, 17.719], [8.081, 8.376, 7.103], [1.217, 0.791, 8.44], [8.309, 4.537, 11.946], [1.856, 8.238, 7.621], [5.22, 9.318, 14.15], [0.562, 10.432, 9.64], [8.982, 2.022, 6.823], [10.392, 9.069, 9.073], [2.568, 6.79, 14.34], [3.29, 8.285, 11.118], [7.5, 6.65, 13.082], [2.26, 1.358, 7.338], [3.602, 4.779, 7.607], [3.718, 9.927, 8.831], [10.399, 3.662, 13.915], [2.317, 4.683, 5.415], [8.256, 2.487, 10.538], [5.818, 0.611, 11.823], [7.567, 8.204, 8.663], [1.594, 2.268, 6.189], [10.159, 4.002, 5.578], [4.715, 6.122, 5.686], [6.066, 3.047, 6.492], [2.052, 5.534, 11.564], [7.215, 0.155, 11.161], [0.318, 7.854, 8.097], [0.245, 6.421, 8.87], [1.796, 10.248, 10.67], [8.157, 9.908, 6.562], [5.635, 2.191, 11.882], [4.162, 3.597, 8.549], [10.256, 2.99, 12.438], [4.714, 7.632, 11.588], [7.372, 3.883, 5.967], [3.384, 2.216, 8.15], [7.768, 0.681, 8.704], [3.17, 9.232, 7.455], [5.41, 7.195, 6.696], [4.645, 6.05, 11.456], [7.418, 6.238, 10.32], [7.553, 10.245, 15.733], [5.585, 6.609, 8.211], [2.811, 0.039, 6.561], [4.45, 0.075, 11.178], [9.612, 7.793, 6.976], [8.996, 4.578, 7.852], [4.389, 8.449, 6.764], [5.712, 3.369, 8.064], [5.147, 6.67, 16.906], [4.562, 10.133, 22.838], [3.463, 4.569, 15.884], [6.034, 10.134, 21.453], [3.68, 10.165, 19.167], [3.269, 8.391, 23.21], [8.554, 6.632, 21.259], [7.725, 9.844, 17.342], [7.381, 8.534, 19.564], [1.018, 1.335, 17.909], [8.558, 3.133, 21.26], [9.954, 1.388, 19.395], [4.562, 3.134, 22.841], [7.146, 4.886, 21.745], [6.932, 1.249, 15.909], [0.821, 6.494, 12.766], [6.029, 6.635, 21.451], [0.463, 1.383, 23.261], [0.462, 8.385, 23.264], [6.177, 1.46, 17.957], [9.962, 8.407, 19.408], [8.94, 3.133, 19.189], [7.442, 1.325, 19.517], [10.522, 6.518, 17.847], [3.309, 10.134, 21.253], [5.71, 8.382, 23.266], [2.18, 8.298, 19.61], [9.814, 3.133, 22.842], [7.493, 6.715, 17.821], [1.896, 4.888, 21.739], [2.22, 1.418, 19.632], [8.831, 10.264, 14.796], [2.539, 6.897, 17.365], [1.899, 1.386, 21.738], [0.778, 6.637, 21.448], [4.731, 5.07, 19.113], [7.149, 1.384, 21.746], [4.738, 8.244, 19.195], [9.873, 4.893, 19.701], [6.215, 8.348, 17.816], [8.922, 6.671, 19.212], [6.034, 3.135, 21.454], [7.381, 4.782, 19.534], [1.898, 8.386, 21.737], [0.783, 10.135, 21.448], [0.461, 4.885, 23.264], [5.707, 4.885, 23.267], [2.332, 10.105, 17.784], [3.683, 3.179, 19.092], [9.812, 6.634, 22.841], [8.56, 10.128, 21.261], [2.199, 4.884, 19.482], [10.293, 10.153, 17.675], [4.731, 1.46, 19.42], [8.887, 10.125, 19.142], [3.307, 3.136, 21.257], [9.817, 10.132, 22.84], [8.52, 4.886, 23.215], [8.523, 1.386, 23.216], [0.96, 8.457, 17.891], [3.267, 4.89, 23.21], [2.595, 2.76, 17.506], [7.695, 3.104, 17.526], [7.148, 8.384, 21.744], [3.302, 6.643, 21.255], [0.782, 3.136, 21.449], [3.27, 1.387, 23.21], [4.559, 6.636, 22.839], [5.711, 1.384, 23.267], [3.508, 6.666, 19.152], [3.772, 9.443, 14.815], [8.52, 8.383, 23.217], [6.362, 4.955, 17.783], [5.222, 3.175, 17.608], [0.985, 8.755, 15.861], [9.29, 2.974, 14.873], [8.929, 7.564, 15.481], [7.647, 3.107, 15.529], [4.912, 2.813, 13.446], [1.291, 1.396, 15.875], [3.866, 1.929, 14.631], [6.346, 9.134, 15.363], [9.735, 6.737, 11.644], [10.078, 5.312, 13.931], [3.519, 6.244, 15.897], [5.734, 8.155, 10.451], [0.709, 4.897, 18.38], [10.541, 3.284, 17.819], [6.423, 3.352, 14.25], [9.964, 8.844, 14.793], [8.277, 6.151, 14.658], [5.796, 0.122, 13.383], [2.212, 8.621, 14.533], [7.485, 4.969, 15.851], [2.475, 2.665, 15.566]]}, "run_times": ["melt and quench of 2 cells with the learned potential PET-MAD, 64 runs (166 atoms): 3,446 to 5,649 s each on 4 vCPUs (AMD EPYC).", "r²SCAN relaxation, 128 runs (166 atoms): 92 to 744 s each on 16 vCPUs (AMD EPYC, Intel Xeon).", "HSE06 single point, 4 runs (166 atoms): 446 to 1,304 s each on 16 vCPUs (AMD EPYC, Intel Xeon)."]}